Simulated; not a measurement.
{"what": "The least recoil energy that knocks SiF₂ off a surface, as in sputtering and in the ion step of plasma atomic layer etching", "surface": "α-cristobalite SiO₂(101) with 4.9 F per nm², then modified (O replaced by 2 F: 1 in the cell, or 0.6 per nm²)", "kick": "It's given to the group SiF₂, led by its Si, along the outward normal. All its atoms get the same velocity, whereas a real collision usually hits one. Of a recoil of the Si alone, only 43% would be the motion of the group as a whole, so its threshold could be quite different.", "series": "Other records change the material, its ending, the modifier, its coverage, the kicked atoms or the angle.", "method": "Born–Oppenheimer molecular dynamics in plane-wave PAW DFT, with r²SCAN in VASP, a cutoff of 400 eV and no dipole correction. It has Γ alone, Gaussian smearing of 0.08 eV, whose free energy it follows, and the PAW files F, H, O and Si.", "search": "The kicked atoms are given one common velocity, and the rest start still, at 0 K. Velocity Verlet moves them on VASP's forces, with no thermostat and a time step that keeps each move under about 0.1 Å. As bonds stretch, the electrons are solved again from spin-polarised starts, and a lower state is taken. A trial near the threshold then goes back to about where that state became the lower. The energy that it still gains is added to the outward motion of the kicked atoms and their ligands. A trial ends once the leading atom has turned back, or has come clear, with whatever it carries, by 2.5 Å more than the covalent radii's sum and at least 4 Å, or by 0.8 Å less once it's over the whole slab and pulled by under 0.2 eV/Å. One that does neither in 1.6 ps or 700 steps, or that nears the slab's next image, counts as not leaving. One that is clear counts as leaving if it has energy to spare. That is its kinetic energy along the normal, less the binding that remains and the numerical drift of the total energy, of which a hot molecule, or one with atoms that weren't kicked, is charged only its rise's share. The binding comes from the slab and the fragment calculated apart, each neutral and as it stands. Kicks are tried until one that takes it off and one that doesn't lie within 6%. That assumes that a stronger kick never does less, which can fail where the atom runs into others or can take them with it. Where that seemed likely, a weaker kick was tried too.", "limits": "This is one site and one direction, and counts only the first flight. What leaves is taken to be neutral, and the electrons stay in their lowest state that was found. Their total spin is free to change, which a real flight may be too quick for, and would then cost more. There are no vibrations, which would spread the threshold, and no spin–orbit coupling, which would lower it for a heavy open-shell atom. It isn't the ion energy at which sputtering begins, since an ion passes on only part of its energy, and that has to be turned outwards.", "check_against_measurements": "Three thresholds in r²SCAN were checked against electron-beam damage. A threshold's largest part is the energy to free an atom, which was checked by 24 elements' cohesive energies, without zero-point or spin–orbit terms. In r²SCAN those are a mean of 0.36 eV (6%) off, and the differences between elements 0.51 eV (25%), of which 94% have the right sign. The three thresholds meet the marks that were set beforehand, and those differences miss theirs, of 20%. Neither check has a surface of this sort, so it's unchecked.", "slab": "F₁₀H₈O₅₅Si₃₂, over 163 Å². The slab was cut from the bulk crystal, with two sheets of tetrahedra. Its lowest layers are held at the bulk's places, and their cut bonds are capped with H. Its top was annealed with the learned potential PET-MAD-S 1.6, and r²SCAN+rVV10 then chose among several forms. The modified layer is the lowest, in r²SCAN+rVV10 in our DFT code, of those that learned potentials proposed after 4,346 trial structures. A plasma leaves a layer that is less ordered, and often thicker. Its lattice is r²SCAN+rVV10's, from our DFT code. Its free atoms were relaxed in r²SCAN in VASP, to a largest force of 0.04 eV/Å.", "threshold_in_r²SCAN": {"eV": 17.2, "between_eV": [16.94, 17.87], "found": "where the spare energy vanishes, by interpolation", "the_Si_leaves_just_above_it_as": "SiF₂O"}, "the_kicked_atoms": {"about": "In r²SCAN, before the kick. Bonds are judged by distance, up to 1.25 times the covalent radii's sum, but none is counted between a compound's cations, and only one for an H on a non-metal. Bader's charges scatter by about 0.1 e between like atoms.", "kicked_mass_Da": 66.1, "depth_of_the_Si_under_the_highest_atom_Å": 1.0, "bonds_to_the_rest_Å": {"Si–O": [1.6, 1.6]}, "bonds_within_the_group_Å": {"Si–F": [1.57, 1.58]}, "Bader_charges_e": {"the_kicked_Si": 3.26, "the_whole_group": 1.61, "mean_of_the_atoms_that_hold_it": {"O": -1.62}}, "the_slab's_gap_on_these_k_points_eV": 7.1}, "frozen_removal_energy": {"about": "The energy to take the kicked atoms far away with every atom frozen, theirs and the slab's, as single points on the r²SCAN structure. The slab and the free atoms are each neutral, and each the lowest that a few starting spins led to. The other methods start from r²SCAN's electronic states, and only rVV10 has long-range dispersion. Nothing relaxes, so it's more than a desorption energy.", "eV": {"r²SCAN": 10.56, "r²SCAN+rVV10": 10.75, "PBEsol": 10.47, "RPBE": 9.33, "HSE06": 10.31}, "the_methods": "agree that it costs energy", "spread_eV": 1.42, "spread_%_of_r²SCAN's": 13.4, "moments_in_r²SCAN_μB": {"free SiF₂": 0, "the slab that is left": 2.0}}, "trials_in_r²SCAN": [{"kick_eV": 15.08, "outcome": "the Si turned back", "after_fs": 80, "steps_calculated": 38, "highest_rise_of_the_group's_centre_Å": 1.88, "drift_of_the_total_energy_%_of_the_kick": 1.3}, {"kick_eV": 16.94, "outcome": "SiF₂O comes clear, but would fall back", "after_fs": 120, "steps_calculated": 58, "highest_rise_of_the_group's_centre_Å": 2.49, "kinetic_energy_along_the_normal_eV": 0.12, "binding_that_remains_eV": 0.18, "spare_eV": -0.18, "drift_of_the_total_energy_%_of_the_kick": 1.6}, {"kick_eV": 17.87, "outcome": "SiF₂O leaves", "after_fs": 106, "steps_calculated": 52, "highest_rise_of_the_group's_centre_Å": 2.83, "kinetic_energy_along_the_normal_eV": 0.71, "binding_that_remains_eV": 0.18, "spare_eV": 0.41, "drift_of_the_total_energy_%_of_the_kick": 1.1}, {"kick_eV": 18.85, "outcome": "SiF₂O leaves", "after_fs": 95, "steps_calculated": 55, "highest_rise_of_the_group's_centre_Å": 3.07, "kinetic_energy_along_the_normal_eV": 1.64, "binding_that_remains_eV": 0.18, "spare_eV": 1.33, "gained_by_changes_of_spin_state_eV": 0.02, "drift_of_the_total_energy_%_of_the_kick": 1.1}], "the_slowest_flight_that_left": {"about": "In r²SCAN, after the kick of 17.87 eV. The rise, the kinetic energy and the pull are along the normal, for the centre of mass of the kicked atoms with any ligands that hung on them, less any that have broken away. Their moment is that within the PAW spheres, which hold only part of it.", "columns": ["fs", "rise_Å", "kinetic_energy_eV", "the_cell's_potential_energy_eV", "pull_back_eV_per_Å", "moment_μB"], "rows": [[7.52, 0.53, 14.96, 2.56, 8.9, 0.0], [15.42, 1.01, 10.38, 5.81, 9.79, 0.0], [26.15, 1.51, 5.42, 9.27, 9.58, 0.0], [43.38, 2.01, 1.27, 12.26, 4.61, 0.0], [78.43, 2.52, 0.51, 14.01, -1.48, 0.0]], "hardest_pull_eV_per_Å": 9.84, "at_a_rise_of_Å": 1.08, "as_SiF₂O_comes_clear": {"angle_from_the_normal_deg": 36, "kinetic_energy_of_its_sideways_motion_eV": 0.36, "kinetic_energy_of_its_rotation_and_vibration_eV": 1.61, "kinetic_energy_of_the_slab_eV": 4.09, "largest_move_of_an_atom_of_the_slab_Å": 0.74}}, "tests_of_the_method": {"The frozen removal energy in r²SCAN on a shifted 2×2 mesh": {"eV": 10.56, "difference_eV": 0.0, "difference_%": 0.0}}, "structure": {"about": "In Å, with atoms counted from 0.", "cell": [[12.857, 0.0, 0.0], [-2.052, 12.692, 0.0], [0.0, 0.0, 22.5]], "symbols": ["O", "O", "O", "O", "Si", "Si", "Si", "Si", "O", "O", "O", "O", "Si", "Si", "Si", "Si", "O", "O", "O", "O", "O", "O", "O", "O", "Si", "Si", "Si", "Si", "O", "O", "O", "O", "H", "H", "H", "H", "H", "H", "H", "H", "Si", "Si", "Si", "Si", "O", "O", "O", "O", "O", "O", "O", "O", "O", "O", "O", "O", "O", "O", "O", "O", "Si", "Si", "Si", "Si", "O", "O", "O", "Si", "Si", "Si", "Si", "O", "O", "O", "O", "O", "O", "O", "O", "Si", "Si", "Si", "Si", "O", "O", "O", "O", "Si", "Si", "Si", "Si", "O", "O", "O", "O", "F", "F", "F", "F", "F", "F", "F", "F", "F", "F"], "positions": [[7.535, 10.621, 3.332], [5.86, 1.102, 3.332], [11.262, 7.448, 3.332], [2.133, 4.275, 3.332], [8.264, 12.061, 3.355], [6.589, 2.542, 3.355], [-0.866, 8.888, 3.355], [2.862, 5.715, 3.355], [9.266, 0.518, 3.774], [5.539, 3.691, 3.774], [10.942, 10.037, 3.774], [1.812, 6.864, 3.774], [3.929, 9.813, 3.843], [2.254, 0.294, 3.843], [7.656, 6.64, 3.843], [11.383, 3.467, 3.843], [5.402, 9.162, 3.898], [1.675, 12.335, 3.898], [9.129, 5.989, 3.898], [0.0, 2.816, 3.898], [4.058, 11.358, 4.29], [2.383, 1.84, 4.29], [7.785, 8.186, 4.29], [11.512, 5.013, 4.29], [6.907, 9.536, 4.345], [5.232, 0.017, 4.345], [10.634, 6.363, 4.345], [1.505, 3.19, 4.345], [9.48, 12.096, 4.414], [7.806, 2.577, 4.414], [0.351, 8.923, 4.414], [4.078, 5.75, 4.414], [8.755, 12.333, 2.0], [7.08, 2.814, 2.0], [-0.375, 9.16, 2.0], [3.353, 5.987, 2.0], [3.405, 9.703, 2.474], [1.73, 0.184, 2.474], [7.132, 6.53, 2.474], [10.859, 3.357, 2.474], [9.106, 1.72, 4.848], [5.375, 4.89, 4.852], [10.779, 11.239, 4.848], [1.65, 8.065, 4.848], [2.951, 9.022, 4.862], [-0.773, 12.191, 4.863], [6.678, 5.846, 4.861], [10.408, 2.674, 4.862], [6.91, 10.154, 5.843], [5.26, 0.617, 5.846], [10.64, 6.975, 5.845], [1.532, 3.795, 5.848], [8.927, 1.142, 6.345], [5.182, 4.31, 6.346], [10.587, 10.667, 6.345], [1.464, 7.485, 6.343], [5.534, 8.532, 7.361], [1.896, 11.619, 7.387], [9.269, 5.328, 7.343], [0.267, 2.145, 7.429], [6.335, 9.935, 7.334], [4.693, 0.351, 7.325], [10.056, 6.738, 7.33], [0.969, 3.593, 7.345], [5.33, 11.132, 7.735], [9.04, 7.924, 7.733], [-0.129, 4.736, 7.679], [9.505, 1.328, 7.847], [5.751, 4.498, 7.849], [-1.696, 10.822, 7.85], [2.024, 7.622, 7.855], [10.976, 0.681, 7.976], [7.201, 3.806, 7.989], [-0.233, 10.151, 7.96], [3.491, 6.96, 7.979], [2.162, 9.171, 8.29], [-1.546, 12.37, 8.273], [5.927, 6.069, 8.203], [9.631, 2.887, 8.242], [5.004, 7.376, 8.346], [1.278, 10.507, 8.377], [8.717, 4.202, 8.351], [12.495, 1.024, 8.391], [7.541, 9.943, 8.406], [5.872, 0.461, 8.41], [11.251, 6.75, 8.415], [2.145, 3.754, 8.427], [5.145, 12.322, 8.813], [3.292, 3.688, 9.535], [8.859, 9.112, 8.81], [-0.289, 5.903, 8.785], [8.487, 0.584, 8.852], [4.752, 3.798, 8.89], [10.148, 10.07, 8.848], [1.004, 6.855, 8.832], [5.082, 7.913, 9.829], [1.324, 11.073, 9.848], [8.8, 4.761, 9.826], [12.539, 1.554, 9.877], [4.943, 11.716, 10.251], [3.197, 2.362, 10.371], [8.666, 8.515, 10.253], [-0.462, 5.27, 10.217], [3.619, 1.473, 7.635], [3.089, 4.888, 10.537]], "held_atoms": [0, 1, 2, 3, 4, 5, 6, 7, 8, 9, 10, 11, 12, 13, 14, 15, 16, 17, 18, 19, 20, 21, 22, 23, 24, 25, 26, 27, 28, 29, 30, 31, 32, 33, 34, 35, 36, 37, 38, 39], "kicked_atoms": [88, 100, 104], "direction_of_the_kick": [0, 0, 1], "moves_of_over_0.2_Å_by_the_end_of_the_trial_at_17.87_eV": {"O 50": [-0.2, -0.18, 0.05], "O 53": [0.12, 0.18, -0.03], "O 56": [0.13, -0.21, 0.21], "O 58": [-0.56, 0.05, 0.2], "Si 62": [-0.16, -0.2, 0.06], "Si 63": [0.23, -0.09, 0.12], "O 66": [0.28, 0.06, -0.03], "Si 68": [0.0, 0.23, -0.04], "O 71": [0.03, 0.31, 0.03], "O 72": [-0.34, 0.0, 0.45], "O 77": [-0.48, -0.14, 0.54], "O 78": [-0.4, 0.02, -0.03], "Si 79": [-0.17, 0.04, 0.28], "Si 81": [-0.3, 0.0, 0.29], "O 85": [-0.11, -0.41, -0.05], "O 86": [0.18, -0.12, 0.15], "Si 88": [0.95, 0.44, 3.19], "O 92": [0.59, 0.51, 2.91], "O 94": [-0.17, 0.22, 0.11], "F 95": [-0.21, 0.34, 0.14], "F 97": [-0.08, 0.06, 0.23], "F 98": [-0.19, -0.3, 0.23], "F 100": [0.37, 0.39, 2.44], "F 102": [-0.05, 0.17, 0.09], "F 103": [0.16, 0.14, 0.05], "F 104": [0.05, 0.21, 2.7]}}, "run_times": ["r²SCAN relaxation in VASP (105 atoms): 702 s on 32 vCPUs (AMD EPYC).", "single point in VASP (r²SCAN), 7 runs (101 to 105 atoms): 95 to 506 s each on 32 vCPUs (AMD EPYC, Intel Xeon).", "single points of a free atom or molecule in VASP, in several spin states (r²SCAN), 4 runs (3 to 4 atoms): 58 to 70 s each on 16 vCPUs (AMD EPYC, Intel Xeon).", "a leg of a r²SCAN trajectory in VASP, 4 runs (105 atoms): 2,175 to 4,542 s each on 32 vCPUs (AMD EPYC, Intel Xeon).", "single points in VASP (r²SCAN, r²SCAN+rVV10, PBEsol, RPBE), 2 runs (102 to 105 atoms): 99 to 410 s each on 32 vCPUs (AMD EPYC, Intel Xeon).", "single points of a free atom or molecule in VASP, in several spin states (r²SCAN, r²SCAN+rVV10, PBEsol, RPBE) (3 atoms): 71 s on 16 vCPUs (Intel Xeon).", "r²SCAN single point in VASP, with Bader's charges by critic2 (105 atoms): 99 s on 32 vCPUs (AMD EPYC).", "single points in VASP (r²SCAN, HSE06), 2 runs (102 to 105 atoms): 471 to 672 s each on 32 vCPUs (AMD EPYC, Intel Xeon).", "single points of a free atom or molecule in VASP, in several spin states (r²SCAN, HSE06) (3 atoms): 74 s on 16 vCPUs (AMD EPYC)."]}